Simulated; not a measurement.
{"formula": "Cd4TeSe3", "space_group": "P-43m", "property": "Bader charges", "method": {"name": "r²SCAN+rVV10, with Bader's analysis of the density", "program": "our DFT code", "known_error": "In our tests on over 100 crystals, our DFT code's and VASP's mean charges of an element differed by 0.01 e in the median, and by about 0.3 e at most, in perchlorates, where our DFT code's match a calculation with all the electrons."}, "notes": ["A Bader charge is not an oxidation state: in a salt it's usually smaller, and in an alloy it also counts how the atoms share the space.", "Our own script averages the atoms' charges, and gives any maximum of the density on a bond between two like atoms of a non-metal or metalloid to those atoms.", "The values leave out spin–orbit coupling.", "The remaining notes are on the crystal's structure and ground state.", "Without spin–orbit coupling, a narrow gap in r²SCAN+rVV10 of a compound of Sb, Te, Hg or Tl can be too wide as well as too narrow.", "With spin–orbit coupling a gap in r²SCAN+rVV10 is usually too narrow, so it needn't be nearer the real one than the gap without."], "values": {"mean_charges_e": {"Cd": 0.76, "Te": -0.6, "Se": -0.81}, "mean_basin_volumes_Å3": {"Cd": 22.8, "Te": 42.7, "Se": 35.1}}, "structure": {"cell": {"a": 6.206}, "sites": [["Cd", "4e", 0.2589, 0.2589, 0.2589], ["Te", "1a", 0, 0, 0], ["Se", "3c", 0, 0.5, 0.5]], "relaxed_in": "r²SCAN+rVV10", "starting_structure": "an ordered model of a disordered alloy, made by putting other elements into a structure from the Materials Project or the Crystallography Open Database and relaxing it with the learned potential PET-OMat"}, "ground_state": {"method": "r²SCAN+rVV10", "program": "our DFT code", "energy_above_hull_meV_per_atom": 11, "magnetic_order": "none"}, "run_times": {"this_property": ["Our DFT code, r²SCAN+rVV10 single point with Bader charges (8 atoms, 256 k-points): 16 s on 4 vCPUs (AMD EPYC)."]}}